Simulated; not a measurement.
{"property": "core-level binding energies and their shifts (XPS)", "surface": "hydroxylated β-Ga₂O₃(010), with 5.8 terminal OH and 5.8 bridging OH per nm²", "species": "What this step leaves on the surface.", "step": "Surface group's replacement, on hydroxylated β-Ga₂O₃(010), with 5.8 terminal OH and 5.8 bridging OH per nm²: NH₃ replaces a surface OH with NH₂, releasing H₂O", "equation": "OH* + NH₃ → NH₂* + H₂O", "notation": "A star marks what is bound to the surface.", "molecules": ["NH₃, ammonia", "H₂O, water"], "structure_from": "r²SCAN+rVV10 in our DFT code relaxed it, after a search with a learned potential. In that functional the step's energy is +0.31 eV, where a negative one is downhill. That doesn't show that the step occurs, and the product may have lower forms.", "series": ["Core levels after a step on several surfaces: NH₃ replaces a surface OH with NH₂, releasing H₂O, changing the surface", "Core levels after a step on hydroxylated β-Ga₂O₃(010), with 5.8 terminal OH and 5.8 bridging OH per nm²: HY replaces a surface OH with Y, releasing H₂O, changing the molecule HY"], "slab": "The slab was cut from the bulk crystal, with 6 planes, of which the lowest 2 are held. Water was split on it, at places that were sought with the learned potential PET-MAD and ranked in r²SCAN+rVV10. Its back has the same ending, which is held too. Here its cell has 87 O, 48 Ga, 33 H and N in all, on 1.37 nm², which makes 0.73 of the added species per nm². The clean face is metastable, as a rearranged form of a slab of 168 atoms lies about 0.9 eV lower in r²SCAN+rVV10.", "definition": "A binding energy is the energy that takes one electron out of that atom's core shell, with the other electrons relaxed and the nuclei held, as in the main line of an X-ray photoelectron spectrum (XPS). It counts from the clean face's vacuum level, with the substrate's own lines held where they are on the clean face, as spectra are aligned in practice. A measured spectrum counts from the sample's Fermi level, and so lies several eV lower, so it's the distances between the lines here, the substrate's included, that compare with one. A shift is this line less the other, so that a positive one is a higher binding energy. Its initial-state part is the change in the depth of the shell's Kohn–Sham level without a hole, and its final-state part is the rest, which is negative where the hole is better screened. Satellites, multiplets and vibrations are left out.", "method": "Plane-wave PAW DFT in VASP 6.6.1, in r²SCAN, HSE06 and PBEsol, all on that one structure, with a cutoff of 450 eV, real-space projectors, Gaussian smearing of 0.05 eV, the Γ point, and the Coulomb kernel cut off across the vacuum. The PAW files are O, Ga_d, H and N_GW. Each energy is the difference of two self-consistent total energies, with and without the hole (ΔSCF). The hole is spherical and has no spin, and the rest of the core is frozen. The runs have no spin. The electron leaves the slab. Our own classical correction turns the thin slab, with a hole in every cell, into a thick solid with one hole. It treats the hole as a charge in a layered dielectric (after Komsa and Pasquarello, Phys. Rev. Lett. 110, 095505, 2013), whose permittivity is the slab's own answer to a field in r²SCAN. With a hole the bands' fillings are held, with few or no empty bands, so VASP's warnings of too few bands and of their order are expected. The energy is minimised until a step gains under 3 meV, or for at most 16 steps (twice, if those still gain over 30), in PBEsol from the ground state's orbitals, and then in each other functional from the last one's. That aims at the state which grows out of the ground state, though where the hole pulls an empty level down, electrons can drift into it. Charges are Bader's, from critic2, and count the hole's own. They're only a rough guide to a shift, since a hole makes its atom's basin swell, and the border between two atoms of one element moves easily. So a species' gain of Bader electrons overstates what the hole draws from the slab, most of all where its atom is bonded to the surface. A bond here is a distance within about 0.4 Å of the sum of two covalent radii.", "scale": "The calculation gives only differences, so each functional is made to match one measured line of each element, which no shift depends on: N 1s at 405.52 eV in NH3 gas (as given by Jana and Herbert, 2023); Ga 2p3/2 at 1116.4 eV from the Fermi level in gallium (as given by the X-Ray Data Booklet), with HSE06 made to match r²SCAN on GaMe3 gas instead; O 1s at 539.9 eV in H2O gas (as given by Ozaki et al., 2016). ", "known_errors": "Our lab check was on OH, water and small molecules on oxides, half of them on TiO₂. r²SCAN missed 14 measured shifts between two lines of one element in one sample by 0.30 eV on average, or 11% of their mean size (HSE06 by 0.31 eV and PBEsol by 0.29 eV), and by 1.1 at most, and had the right sign in 14 of the 14 of 0.2 eV or more. It missed 4 distances between lines of unlike elements by 0.34 eV on average, or 0.16% (HSE06 by 0.26 eV and PBEsol by 0.53 eV), and by 0.5 at most. That met our own marks. It had no case like this one, with such a species on this sort of substrate, so these values' errors may be larger. The scale of Ga is set in a metallic crystal, and carries over to other materials less well. On such scales r²SCAN's binding energies of gases were off from measurements by -0.1 to +0.1 eV for Sn, -1.2 to -0.3 eV for Ti, -1.1 to -0.3 eV for Cr, +0.3 to +0.4 eV for Fe and +0.2 to +0.9 eV for Co (at most 0.3%), and no other element was tested. A distance between such a line and another element's has that error too, and shifts between like compounds should be surer. On the molecules by which we chose the PAW files, r²SCAN's shifts differed on average from those of all-electron PySCF, whose whole core relaxes, by 0.04 eV for N (1%; 8 molecules; 0.02 eV in the final-state part alone), 0.04 eV for Ga (2%; 4 molecules; 0.29 eV in the final-state part alone) and 0.03 eV for O (2%; 8 molecules; 0.05 eV in the final-state part alone). In tests on a few insulators and semiconductors, a line moved by 0.03 eV on average and 0.16 at most with the holes twice as far apart, at the same coverage (21 holes, in PBEsol); by 0.03 eV on average and 0.10 at most with a thicker slab (9 holes, in PBEsol); by 0.01 eV on average and 0.08 at most with a finer k-mesh (15 holes, in PBEsol); by 0.03 eV on average and 0.13 at most with a cutoff of 600 eV and exact projectors (9 holes, in r²SCAN). Between our thin slabs of one compound, the distance of the substrate's own lines from each other varies by up to about 0.4 eV (0.7 in SrTiO₃). No shift of a surface species from a free molecule was checked against measurements, and such a one also has the error of the face's vacuum level. The lines are for this coverage, and include the field of the species in the other cells. In three PBEsol tests outside metals, a quarter of the coverage moved a line by 0.14 to 0.37 eV, or 14 to 27% of the species' change to the vacuum level. A line also depends on its structure: bonds 0.02 Å shorter moved one molecule's Hf 4f by 0.22 eV.", "substrate": {"about": "Its own lines are of a hole on one atom near the clean slab's middle, which is only 6 Å under its outermost atoms, moved by their initial-state shifts to the mean of that element's atoms there.", "binding_energy_eV": {"Ga 2p3/2": {"r²SCAN": 1122.49, "HSE06": 1122.66, "PBEsol": 1122.23}, "O 1s": {"r²SCAN": 535.74, "HSE06": 535.76, "PBEsol": 535.77}}, "standard_deviation_of_those_atoms'_levels_in_r²SCAN_eV": {"Ga": 0.1, "O": 0.19}, "electronic_permittivity_in_the_slab's_middle_in_r²SCAN": 3.7, "change_of_the_vacuum_level_from_the_clean_face's_in_r²SCAN_eV": -0.04}, "lines": [{"line": "N 1s", "atom": "N1", "which_is": "N in NH2, bonded to 2 H, and to Ga of the surface", "atoms_like_it_with_itself": 1, "bond_lengths_ang": {"H": [1.01, 1.01], "surface Ga": [1.91]}, "hydrogen_bonds": ["accepted from O, 1.64 Å from the H"], "height_over_the_clean_face's_outermost_heavy_atom_ang": -0.4, "binding_energy_eV": {"r²SCAN": 403.13, "HSE06": 403.17, "PBEsol": 403.15}, "shifts": [{"from": "free NH3's N bonded to 3 H", "eV": {"r²SCAN": -2.39, "HSE06": -2.35, "PBEsol": -2.37}, "initial-state_part_in_r²SCAN_eV": 0.22, "final-state_part_in_r²SCAN_eV": -2.61}], "in_r²SCAN": {"bader_charge_without_and_with_the_hole_e": [-1.32, -1.22], "species'_gain_of_bader_electrons_with_the_hole": 0.35, "correction_for_the_hole's_images_already_included_eV": 2.45}}, {"line": "Ga 2p3/2", "atom": "Ga2", "which_is": "surface Ga bonded to 4 O, and to N of the species", "atoms_like_it_with_itself": 1, "bond_lengths_ang": {"O": [1.88, 1.91, 1.97, 2.09], "species N": [1.91]}, "height_over_the_clean_face's_outermost_heavy_atom_ang": -1.9, "binding_energy_eV": {"r²SCAN": 1122.52, "HSE06": 1122.67, "PBEsol": 1122.28}, "shifts": [{"from": "the substrate's own line", "eV": {"r²SCAN": 0.03, "HSE06": 0.01, "PBEsol": 0.05}, "initial-state_part_in_r²SCAN_eV": -0.03, "final-state_part_in_r²SCAN_eV": 0.06}], "in_r²SCAN": {"bader_charge_without_and_with_the_hole_e": [1.89, 2.27], "correction_for_the_hole's_images_already_included_eV": 2.3}}], "agreement_of_the_functionals": {"shifts_whose_sign_they_agree_on": 1, "shifts_whose_sign_they_disagree_on": 0, "other_shifts_within_0.1_eV_of_zero_in_one_or_more": 1, "their_mean_span": "0.04 eV, or 4% of the shifts' mean size"}, "clean_face's_top_atoms'_binding_energies_in_r²SCAN_eV": ["Ga bonded to 4 O, 1.6 Å deep: 1122.52", "Ga bonded to 5 O, 1.9 Å deep: 1122.60", "Ga bonded to 6 O, 3.2 Å deep: 1122.49", "Ga bonded to 4 O, 3.4 Å deep: 1122.70"], "structure": {"about": "In Å, with z along the outward normal. The atoms with lines are numbered, and the rest of the species and the slab's nearest atoms follow.", "cell_ang": [[11.595, 0.0, 0.0], [-2.913, 11.854, 0.0], [0.0, 0.0, 22.0]], "atoms": ["N1 0.00 0.00 0.00", "Ga2 1.13 0.29 -1.52", "H 0.44 -0.51 0.76", "H -0.43 0.82 0.40", "H -1.00 -1.09 -0.72", "O 0.04 0.30 -3.05", "O 1.48 2.16 -1.50", "O 1.55 -1.63 -1.44", "O 2.69 0.40 -2.90", "H 1.02 -2.15 -0.77", "O -1.60 2.33 -1.36", "O -1.52 -1.64 -1.44", "H -2.15 2.73 -0.65", "O -0.01 -3.26 -0.07", "Ga 1.32 0.26 -4.51", "Ga 0.04 3.26 -1.32", "Ga 2.89 2.41 -2.85", "Ga -1.55 -0.59 -2.96", "Ga 1.53 -2.66 -2.98", "H -0.83 4.19 0.64", "O 0.03 4.27 0.20", "O 1.55 2.25 -4.44", "Ga 4.24 -0.58 -2.95", "O 1.50 -1.65 -4.50"]}, "run_times": ["the ground state of a slab in VASP, in PBEsol and then r²SCAN and then HSE06, with its answer to a field (169 atoms): 3,295 s on 16 vCPUs (Intel Xeon).", "a core hole of a slab in VASP, in PBEsol and then r²SCAN and then HSE06, 2 runs (169 atoms): 1,814 to 2,369 s each on 16 vCPUs (Intel Xeon)."]}